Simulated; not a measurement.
{"material": "amorphous Zn₆₀Ga₄₀ oxide", "nominal_atomic_percent": {"Ga": 18.18, "O": 54.55, "Zn": 27.27}, "how_its_cells_were_made": "The learned potential PET-MAD-S 1.6 cooled 6 melts of about 99 atoms (starting temperature 2700 to 3100 K) at 60 to 68 K/ps, with its pressure corrected to DFT's, to 45% of their starting temperature, and then to 300 K in a few ps. VASP, in r²SCAN+rVV10 without spin, then relaxed each glass's atoms and volume at 0 K. Springs kept the hot anions from pairing. So fast a quench leaves more disorder than a real glass has, and the composition may really crystallise or unmix.", "cell": "Number 1 of 6. One cell's values scatter about the glass's.", "atoms_in_the_cell": {"Ga": 18, "O": 54, "Zn": 27}, "structure": {"method": "A learned potential's quench, last relaxed in r²SCAN+rVV10 by our DFT code.", "cubic_cell_side_angstrom": 10.511, "positions_angstrom": {"Ga": [[9.25, 3.81, 5.94], [8.39, 3.07, 3.22], [6.08, 5.08, 1.84], [8.63, 5.05, 8.99], [3.83, 1.95, 4.66], [6.86, 9.45, 8.27], [0.02, 4.77, 3.4], [8.9, 10.1, 10.1], [1.79, 9.3, 7.14], [6.14, 4.46, 4.95], [2.41, 6.39, 7.49], [2.81, 0.74, 1.94], [5.17, 10.38, 0.29], [1.8, 9.7, 4.4], [0.61, 7.81, 9.55], [6.79, 1.32, 5.26], [1.01, 3.47, 8.84], [6.92, 8.27, 5.51]], "O": [[8.8, 9.03, 2.01], [7.94, 4.41, 4.51], [0.35, 1.74, 9.45], [2.38, 0.57, 7.6], [8.72, 7.86, 5.23], [10.2, 4.37, 9.8], [6.99, 3.46, 1.9], [0.68, 8.76, 3.28], [2.01, 1.04, 4.61], [1.79, 4.14, 3.34], [7.3, 9.16, 10.08], [7.96, 3.17, 9.02], [2.17, 8.88, 8.93], [9.97, 2.91, 4.38], [9.7, 3.72, 1.98], [4.7, 8.62, 0.54], [7.3, 10.1, 5.89], [2.42, 3.57, 10.12], [5.63, 2.71, 4.6], [2.79, 8.75, 5.67], [0.08, 5.3, 5.21], [7.01, 5.75, 9.57], [5.73, 4.75, 6.74], [10.37, 6.35, 2.47], [3.35, 6.87, 2.83], [3.73, 2.13, 2.78], [9.45, 6.93, 9.83], [1.99, 4.62, 7.73], [4.86, 0.54, 5.47], [3.3, 0.6, 0.19], [8.66, 1.06, 0.71], [4.47, 4.72, 0.98], [5.56, 8.12, 4.3], [3.2, 5.95, 5.9], [5.23, 5.18, 3.56], [0.01, 2.86, 7.12], [0.96, 1.12, 1.89], [0.44, 9.99, 6.04], [5.75, 0.02, 2.23], [6.78, 6.75, 1.8], [7.83, 2.34, 6.46], [1.62, 6.74, 0.26], [0.79, 7.37, 7.56], [6.58, 7.89, 7.29], [3.89, 6.51, 8.67], [5.16, 10.03, 8.71], [5.65, 1.69, 0.24], [3.11, 9.77, 2.98], [7.76, 1.36, 3.63], [8.79, 5.2, 7.17], [8.58, 10.41, 8.23], [4.75, 2.54, 8.18], [0.12, 9.5, 10.34], [2.94, 3.02, 5.82]], "Zn": [[4.84, 9.87, 3.86], [3.45, 4.82, 2.69], [7.39, 2.51, 0.17], [3.8, 7.26, 4.71], [7.64, 7.32, 0.18], [9.15, 9.88, 6.21], [5.89, 6.21, 8.08], [1.03, 2.27, 3.47], [7.68, 10.48, 2.29], [10.29, 2.37, 0.69], [1.66, 7.42, 2.18], [1.88, 4.59, 5.39], [3.97, 8.33, 9.36], [4.3, 0.76, 7.45], [9.15, 1.83, 8.12], [6.53, 3.16, 7.73], [4.05, 2.6, 10.09], [1.34, 1.68, 6.36], [10.37, 5.67, 0.67], [0.0, 9.92, 1.84], [5.05, 7.63, 2.13], [3.87, 4.0, 7.21], [1.71, 0.33, 9.54], [3.1, 5.42, 10.29], [9.36, 7.8, 3.38], [9.81, 6.66, 6.39], [5.63, 2.06, 2.33]]}}, "density": {"method": "The volume that VASP's r²SCAN+rVV10 gave after the learned potential's quench.", "known_error": "It was 4% from the measured density (root mean square) in 45 oxide glasses and dense films.", "g_per_cm3": 5.55}, "thermal_conductivity": {"method": "Calculated by the harmonic theory of Allen and Feldman, in r²SCAN+rVV10 without spin, by our plane-wave PAW DFT code. That relaxed the cell's atoms again at its volume, to 0.003 eV/Å, and found its force constants by perturbation theory, at 500 eV and Γ. They were interpolated to 4×4×4 wavevectors, with the long-ranged forces of the Born charges. A mode's diffusivity sums its couplings to the others by the heat flux, and we gave that sum's delta function a Gaussian's standard deviation of 1 meV, which is four spacings of the lower half of the modes. The modes have Bose–Einstein statistics, and the structure is frozen at every temperature. Anharmonicity, the long free paths of sound waves, any electrons' heat and a film's interfaces are left out.", "known_error": "It usually reads low, and it failed its check on films. For about 55 bulk oxide glasses at room temperature, it gave a median 0.8 of the measured value, and 0.65 to 1.1 for eight in ten. About a quarter of those were measured as diffusivities, which we multiplied by our own heat capacities. For 19 oxide and nitride films the median was 0.8 too, but that range was 0.5 to 1.6, and it predicted the changes between one laboratory's films no better than assuming none. In–Zn and In–Ga–Zn oxides read 0.45 to 0.75, and no oxide of Hf or Zr could be checked. Other temperatures are nearly unchecked, and the cold values can be much lower still, as Si₃N₄'s was at 100 K.", "at_300_k_w_per_m_k": 0.824, "along_x_y_and_z_at_300_k_w_per_m_k": [0.849, 0.75, 0.872], "by_temperature_w_per_m_k": {"100 K": 0.475, "150 K": 0.619, "200 K": 0.715, "250 K": 0.779, "300 K": 0.824, "400 K": 0.877, "500 K": 0.906, "600 K": 0.923}}, "dielectric_response": {"method": "Perturbation theory in r²SCAN+rVV10 by our DFT code, on a shifted 2×2×2 mesh, with the ions' part from the harmonic modes at Γ. One soft mode can dominate that part in a cell.", "known_error": "These weren't themselves checked against measurements. In 356 oxide cells both constants were a median 2% above those of a method in VASP, whose static constant erred by about 25% against measured oxides. That one was 1.6 to 1.8 times too high for five of nine films with much La or Zr, and only 0.4 to 0.6 of the four highest measured constants, those of Nb₂O₅, SrTa₂O₆, LaLuO₃ and a bismuth borate.", "electronic_dielectric_constant": 3.96, "static_dielectric_constant": 13.9, "mean_born_charges_e": {"Ga": 2.9, "O": -2.03, "Zn": 2.12}}, "run_times": ["r²SCAN+rVV10 relaxation, perturbation theory with a field and Allen–Feldman sums in our DFT code (99 atoms): 533 s on 16 vCPUs (AMD EPYC)."]}